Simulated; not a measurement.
{"formula": "SrLaFeO4", "space_group": "I4mm", "property": "Bader charges", "method": {"name": "r²SCAN+U (U = 2.5 eV on Fe), with Bader's analysis of the density", "program": "our DFT code", "known_error": "In our tests on over 100 crystals, our DFT code's and VASP's mean charges of an element differed by 0.01 e in the median, and by about 0.3 e at most, in perchlorates, where our DFT code's match a calculation with all the electrons."}, "notes": ["Sites are numbered by element in the order of the structure's list, and are given only where an element's atoms differ by 0.05 e or more.", "A Bader charge is not an oxidation state: in a salt it's usually smaller, and in an alloy it also counts how the atoms share the space.", "Our own script averages the atoms' charges, and gives any maximum of the density on a bond between two like atoms of a non-metal or metalloid to those atoms.", "The remaining notes are on the crystal's structure and ground state.", "In our tests on oxides, the gap in r²SCAN with a U missed measured ones by 0.5 eV on average, and was about as often too wide as too narrow.", "r²SCAN+U can choose the wrong magnetic order, or give one to a crystal that really has none."], "structure": {"cell": {"a": 3.885, "c": 12.613}, "sites": [["Sr", "2a", 0, 0, 0], ["La", "2a", 0, 0, 0.2836], ["Fe", "2a", 0, 0, 0.6361], ["O", "2a", 0, 0, 0.4713], ["O", "2a", 0, 0, 0.8092], ["O", "4b", 0, 0.5, 0.1477]], "relaxed_in": "r²SCAN+U (U = 2.5 eV on Fe)", "starting_structure": "a calculated one from the Materials Project"}, "values": {"mean_charges_e": {"Sr": 1.58, "La": 2.11, "Fe": 1.87, "O": -1.39}, "charges_of_unlike_sites_e": {"O1": -1.42, "O2": -1.42, "O3": -1.36}, "mean_basin_volumes_Å3": {"Sr": 16.0, "La": 18.4, "Fe": 7.2, "O": 13.4}}, "ground_state": {"method": "r²SCAN+U", "program": "our DFT code", "energy_above_hull_meV_per_atom": 11, "magnetic_order": "antiferromagnetic"}, "notes_on_the_results": {"notes": ["The remaining notes are on the crystal's structure and ground state.", "The crystal lies 11 meV per atom above another structure of this formula, one from our own calculations in space group P4/nmm."]}, "run_times": {"this_property": ["Our DFT code, r²SCAN+U single point with Bader charges (14 atoms, 200 k-points, spin-polarised): 20 s on 16 vCPUs (AMD EPYC)."]}}